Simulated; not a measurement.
{"formula": "NaAlO2", "space_group": "P4_12_12", "property": "phonon spectrum", "method": {"name": "harmonic phonons by finite displacements in r²SCAN", "program": "The DFT code for the forces and phonopy 4.13 for the interpolation, with our own scripts for the force constants and sums", "known_error": "In our tests of r²SCAN on insulators without moments, the highest optical frequency at Γ, without any longitudinal shift, was typically 1.3% from the measured one (91 crystals) and the entropy at 298 K 1.2% (62), with nine in ten within about 6 and 4%, but one soft polar mode was 30% too low."}, "notes": ["The force constants are from frozen waves at 6 distinct wavevectors, on a superlattice that is at least 10 Å across.", "The LO–TO splitting is from Born charges and ε∞ found by perturbation theory with r²SCAN.", "The optical frequencies at Γ are without the shift of the longitudinal modes.", "The sums over the modes are given whether or not the crystal survives to each temperature, and leave out anharmonicity and thermal expansion.", "An instability between the calculated wavevectors could be missed, as could a weak one to a uniform strain.", "The Debye temperature is that of a Debye spectrum with the same mean frequency, and can lie far from the usual one, which rests on the sound waves.", "The dispersion's lines are in the reciprocal axes of the conventional cell, and run from Γ up to the wave that doubles the primitive cell. A point with * is interpolated, which is least sure for the lowest branches, and can make a real mode imaginary. At ζ = 0 the longitudinal modes have their shift for that direction.", "The remaining notes are on the crystal's structure and ground state.", "The gap in r²SCAN is typically 20 to 30% too narrow, by our tests."], "structure": {"cell": {"a": 5.308, "c": 7.055}, "sites": [["Na", "4a", 0.2069, 0.2069, 0], ["Al", "4a", 0.8092, 0.8092, 0], ["O", "8b", 0.1336, 0.7702, 0.9523]], "relaxed_in": "r²SCAN", "starting_structure": "a calculated one from the Materials Cloud three-dimensional crystals database, as copied in the data set Massive Atomic Diversity"}, "values": {"has_imaginary_modes": false, "highest_frequency_cm-1": 930, "optical_frequencies_at_gamma_cm-1": [60, 145, 145, 149, 153, 153, 166, 174, 196, 209, 237, 237, 256, 257, 268, 268, 269, 273, 284, 310, 310, 347, 366, 366, 374, 439, 441, 452, 452, 465, 499, 499, 603, 626, 634, 647, 647, 814, 817, 821, 821, 822, 840, 879, 879], "highest_longitudinal_frequency_at_gamma_cm-1": 930, "frequencies_at_zone_boundary_cm-1": {"M": [32, 32, 88, 88, 154, 154, 169, 169, 172, 172, 189, 189, 214, 214, 230, 230, 278, 278, 280, 280, 301, 301, 316, 316, 354, 354, 358, 358, 391, 391, 398, 398, 547, 547, 559, 559, 656, 656, 668, 668, 811, 811, 817, 817, 885, 885, 891, 891], "X": [66, 66, 118, 118, 132, 132, 153, 153, 171, 171, 197, 197, 211, 211, 231, 231, 242, 242, 274, 274, 304, 304, 328, 328, 334, 334, 385, 385, 415, 415, 437, 437, 485, 485, 587, 587, 638, 638, 657, 657, 813, 813, 821, 821, 871, 871, 896, 896], "A": [81, 81, 81, 81, 148, 148, 148, 148, 206, 206, 206, 206, 229, 229, 229, 229, 250, 250, 250, 250, 317, 317, 317, 317, 364, 364, 364, 364, 391, 391, 391, 391, 536, 536, 536, 536, 674, 674, 674, 674, 814, 814, 814, 814, 886, 886, 886, 886], "R": [84, 84, 101, 101, 129, 129, 163, 163, 181, 181, 207, 207, 211, 211, 233, 233, 265, 265, 272, 272, 280, 280, 317, 317, 342, 342, 389, 389, 404, 404, 435, 435, 472, 472, 605, 605, 633, 633, 655, 655, 813, 813, 820, 820, 884, 884, 884, 884], "Z": [104, 104, 113, 113, 116, 116, 164, 164, 181, 181, 194, 194, 222, 222, 226, 226, 238, 238, 262, 262, 274, 274, 325, 325, 353, 353, 359, 359, 448, 448, 457, 457, 475, 475, 569, 569, 625, 625, 663, 663, 819, 819, 821, 821, 856, 856, 908, 908]}, "dispersion_cm-1": {"(ζ, 0, 0)": {"ζ = 0": [0, 0, 0, 60, 145, 146, 149, 153, 166, 174, 177, 196, 209, 237, 256, 257, 258, 268, 269, 269, 273, 284, 310, 312, 347, 366, 372, 374, 439, 441, 452, 465, 470, 499, 543, 603, 626, 634, 647, 647, 814, 817, 821, 822, 840, 877, 879, 930], "ζ = 1/4*": [57, 67, 74, 96, 135, 141, 153, 154, 162, 177, 187, 192, 199, 217, 224, 241, 250, 268, 274, 278, 297, 301, 314, 318, 346, 355, 359, 399, 425, 431, 432, 454, 485, 488, 550, 618, 625, 635, 644, 661, 812, 817, 821, 821, 852, 876, 880, 920], "ζ = 1/2": [66, 66, 118, 118, 132, 132, 153, 153, 171, 171, 197, 197, 211, 211, 231, 231, 242, 242, 274, 274, 304, 304, 328, 328, 334, 334, 385, 385, 415, 415, 437, 437, 485, 485, 587, 587, 638, 638, 657, 657, 813, 813, 821, 821, 871, 871, 896, 896]}, "(ζ, ζ, 0)": {"ζ = 0": [0, 0, 0, 60, 145, 146, 149, 153, 166, 174, 177, 196, 209, 237, 256, 257, 258, 268, 269, 269, 273, 284, 310, 312, 347, 366, 372, 374, 439, 441, 452, 465, 470, 499, 543, 603, 626, 634, 647, 647, 814, 817, 821, 822, 840, 877, 879, 930], "ζ = 1/4*": [55, 77, 96, 119, 124, 138, 149, 162, 168, 177, 188, 191, 193, 208, 225, 240, 243, 271, 278, 279, 301, 304, 312, 323, 345, 348, 377, 378, 408, 411, 430, 435, 502, 521, 541, 600, 626, 648, 660, 664, 810, 815, 820, 822, 862, 880, 880, 914], "ζ = 1/2": [32, 32, 88, 88, 154, 154, 169, 169, 172, 172, 189, 189, 214, 214, 230, 230, 278, 278, 280, 280, 301, 301, 316, 316, 354, 354, 358, 358, 391, 391, 398, 398, 547, 547, 559, 559, 656, 656, 668, 668, 811, 811, 817, 817, 885, 885, 891, 891]}, "(0, 0, ζ)": {"ζ = 0": [0, 0, 0, 60, 145, 145, 149, 153, 153, 168, 174, 196, 209, 237, 237, 256, 257, 268, 268, 269, 273, 310, 310, 311, 347, 366, 366, 374, 439, 441, 452, 452, 484, 499, 499, 603, 626, 647, 647, 661, 817, 821, 821, 822, 840, 879, 879, 925], "ζ = 1/4*": [57, 59, 77, 91, 132, 153, 156, 162, 164, 168, 178, 196, 219, 222, 224, 236, 252, 258, 261, 279, 281, 299, 308, 315, 345, 361, 364, 371, 444, 445, 448, 458, 480, 481, 533, 594, 625, 633, 658, 662, 818, 821, 821, 821, 845, 868, 893, 921], "ζ = 1/2": [104, 104, 113, 113, 116, 116, 164, 164, 181, 181, 194, 194, 222, 222, 226, 226, 238, 238, 262, 262, 274, 274, 325, 325, 353, 353, 359, 359, 448, 448, 457, 457, 475, 475, 569, 569, 625, 625, 663, 663, 819, 819, 821, 821, 856, 856, 908, 908]}}, "density_of_states": {"bin_width_cm-1": 50, "percent_of_modes": [0, 6, 6, 11, 11, 10, 7, 7, 7, 3, 2, 3, 4, 5, 0, 0, 8, 7, 1]}, "mean_frequency_cm-1": 407, "mean_frequency_by_element_cm-1": {"Na": 200, "Al": 488, "O": 470}, "debye_temperature_of_the_mean_frequency_K": 781, "widest_gap_cm-1": 126, "branch_groups": [{"branches": 40, "range_cm-1": [0, 684], "kinetic_energy_percent": {"O": 45, "Na": 30, "Al": 25}}, {"branches": 4, "range_cm-1": [810, 822], "kinetic_energy_percent": {"O": 74, "Al": 26}}, {"branches": 4, "range_cm-1": [840, 930], "kinetic_energy_percent": {"O": 78, "Al": 21}}], "zero_point_energy_meV_per_atom": 75.7, "vibrational_free_energy_meV_per_atom": {"50 K": 76, "100 K": 74, "200 K": 66, "298 K": 51, "600 K": -29, "1000 K": -189}, "vibrational_entropy_J_per_K_mol_atoms": {"50 K": 1.0, "100 K": 4.2, "200 K": 11.5, "298 K": 17.9, "600 K": 32.2, "1000 K": 44.2}, "isochoric_heat_capacity_J_per_K_mol_atoms": {"50 K": 2.4, "100 K": 7.2, "200 K": 14.0, "298 K": 17.9, "600 K": 22.6, "1000 K": 24.0}, "isochoric_specific_heat_at_298_K_J_per_g_K": 0.875, "mean_on_site_force_constant_N_per_m": {"Na": 64, "Al": 468, "O": 271}, "rms_displacement_along_one_axis_at_298_K_Å": {"Na": 0.127, "Al": 0.073, "O": 0.097}, "rms_displacement_along_one_axis_at_0_K_Å": {"Na": 0.067, "Al": 0.044, "O": 0.059}, "rms_displacement_by_axis_at_298_K_Å": {"Na": {"c": 0.099, "perpendicular to c": 0.139}, "Al": {"c": 0.071, "perpendicular to c": 0.075}, "O": {"c": 0.086, "perpendicular to c": 0.102}}}, "measured": ["Measured on NaAlO2 (Pna21): heat capacity 73.504 J/(mol K) (298 K).", "Measured on NaAlO2 (Pna21): heat capacity 73.3 J/(mol K) (298.15 K).", "Measured on NaAlO2 (Pna21): heat capacity 17.52 cal/(mol K) (298 K).", "Measured on NaAlO2 (Pna21): standard entropy 70.7 J/(mol K) (298 K).", "Measured on NaAlO2 (Pna21): standard entropy 70.291 J/(mol K) (298 K)."], "ground_state": {"method": "r²SCAN", "program": "dft", "energy_above_hull_meV_per_atom": 0, "magnetic_order": "none"}, "notes_on_the_results": {"notes": ["The zone's boundary is listed only where a wave doubles the cell. The softest mode there has 54% of its kinetic energy on Na and 37% on O, and moves the atoms mostly perpendicular to c. Na moves furthest."]}, "run_times": {"this_property": ["r²SCAN single point, 17 runs (16 atoms, 64 k-points): 16 to 27 s each on 4 vCPUs (Intel Xeon), summing to 6.1 min.", "r²SCAN single point, 44 runs (32 atoms, 32 k-points): 6 to 24 s each on 16 vCPUs, summing to 9.3 min.", "r²SCAN DFPT permittivity and Born charges with their ground state (16 atoms, 54 k-points, further k-points of its own for the field's response): 11 s on 16 vCPUs (Intel Xeon).", "phonopy, phonon spectrum and thermal properties from given force constants (16 atoms): 3 s on 4 vCPUs (AMD EPYC).", "phonopy, phonon density of states from given force constants (16 atoms): 2 s on 4 vCPUs (AMD EPYC).", "phonopy, phonon dispersion from given force constants (16 atoms): 2 s on 4 vCPUs (AMD EPYC).", "Together these used 2.9 vCPU-hours."]}}